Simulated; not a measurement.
{"series": "Ions by the loss of thf from Al(thf)X3, in the gas", "what_changes": "the ligand X", "about": "These values are gathered from the members' own records, and the series may have further members that aren't given here. A pair of members is compared in the methods that have both. The methods disagree on it if two put it in opposite orders, each by more than any stated margin, and it's otherwise too close to tell if one is within that margin. Signs are counted likewise. A percentage is null where the mean size is within the margin. Agreement between methods doesn't show that they're right.", "quantities": [{"quantity": "the threshold at 0 K of dissociative ionisation, in eV", "methods_and_checks": ["A threshold is the least energy that an electron has to bring for the parts at rest, with no barrier or resonance calculated, and a negative one means that the step gives out energy. Single points in PySCF, in a triple-zeta basis with diffuse functions (quadruple zeta for CCSD(T)), on ωB97X-D3(BJ) structures, with a shared spin–orbit shift and, unless the value is vertical, zero-point energy. A member may never have been made. Each ion has the lowest form that any start reached. Other isomers weren't searched for, and may lie lower. The check that follows covers only the members that are marked as within it. On 16 measured thresholds of dissociative ionisation (of halomethanes, three hydrides and three carbonyls), ωB97M-V is off by a mean of 0.25 eV (2.1%), which passes the limit of 3% that was set beforehand, as do its trends."], "members": [{"member": "e⁻ + AlH3(thf) → AlH3⁺ + THF + 2 e⁻ (X = H)", "ωB97M-V": 11.43, "PBE0-D3(BJ)": 11.26, "r²SCAN-D4": 11.26, "B2GP-PLYP-D3(BJ)": 11.39, "CCSD(T)": 11.55}, {"member": "e⁻ + AlMe3(thf) → AlMe3⁺ + THF + 2 e⁻ (X = Me)", "ωB97M-V": 9.87, "PBE0-D3(BJ)": 9.67, "r²SCAN-D4": 9.63, "B2GP-PLYP-D3(BJ)": 9.83, "CCSD(T)": 9.99}, {"member": "e⁻ + AlF3(thf) → AlF3⁺ + THF + 2 e⁻ (X = F)", "note": "ωB97M-V is 0.43 eV from CCSD(T) for this value, so the main value is unsure.", "ωB97M-V": 15.83, "PBE0-D3(BJ)": 15.6, "r²SCAN-D4": 15.46, "B2GP-PLYP-D3(BJ)": 16.09, "CCSD(T)": 16.25}, {"member": "e⁻ + AlCl3(thf) → AlCl3⁺ + THF + 2 e⁻ (X = Cl)", "ωB97M-V": 12.99, "PBE0-D3(BJ)": 12.75, "r²SCAN-D4": 12.71, "B2GP-PLYP-D3(BJ)": 13.03, "CCSD(T)": 13.16}, {"member": "e⁻ + AlBr3(thf) → AlBr3⁺ + THF + 2 e⁻ (X = Br)", "ωB97M-V": 12.01, "PBE0-D3(BJ)": 11.78, "r²SCAN-D4": 11.76, "B2GP-PLYP-D3(BJ)": 12.01, "CCSD(T)": 12.14}], "agreement": {"margin": 0.05, "all methods": {"on_each_member's_sign": {"agree": 5, "disagree": 0}, "on_each_pair's_order": {"agree": 10, "disagree": 0}}, "PBE0-D3(BJ) against ωB97M-V": {"on_each_member's_sign": {"agree": 5, "disagree": 0}, "on_each_pair's_order": {"agree": 10, "disagree": 0}, "mean_difference": -0.214, "mean_absolute_difference_as_percent_of_the_mean_size": 1.7, "mean_absolute_difference_in_changes_between_members_as_percent_of_their_mean_size": 1.3}, "r²SCAN-D4 against ωB97M-V": {"on_each_member's_sign": {"agree": 5, "disagree": 0}, "on_each_pair's_order": {"agree": 10, "disagree": 0}, "mean_difference": -0.262, "mean_absolute_difference_as_percent_of_the_mean_size": 2.1, "mean_absolute_difference_in_changes_between_members_as_percent_of_their_mean_size": 3.3}, "B2GP-PLYP-D3(BJ) against ωB97M-V": {"on_each_member's_sign": {"agree": 5, "disagree": 0}, "on_each_pair's_order": {"agree": 10, "disagree": 0}, "mean_difference": 0.044, "mean_absolute_difference_as_percent_of_the_mean_size": 0.6, "mean_absolute_difference_in_changes_between_members_as_percent_of_their_mean_size": 5.0}, "CCSD(T) against ωB97M-V": {"on_each_member's_sign": {"agree": 5, "disagree": 0}, "on_each_pair's_order": {"agree": 10, "disagree": 0}, "mean_difference": 0.192, "mean_absolute_difference_as_percent_of_the_mean_size": 1.5, "mean_absolute_difference_in_changes_between_members_as_percent_of_their_mean_size": 4.8}}}, {"quantity": "the threshold at 0 K of dissociative attachment, with the electron on what remains, in eV", "methods_and_checks": ["A threshold is the least energy that an electron has to bring for the parts at rest, with no barrier or resonance calculated, and a negative one means that the step gives out energy. Single points in PySCF, in a triple-zeta basis with diffuse functions (quadruple zeta for CCSD(T)), on ωB97X-D3(BJ) structures, with a shared spin–orbit shift and, unless the value is vertical, zero-point energy. A member may never have been made. Each ion has the lowest form that any start reached. Other isomers weren't searched for, and may lie lower. Thresholds of attachment aren't checked against measurements."], "members": [{"member": "e⁻ + AlH3(thf) → AlH3⁻ + THF (X = H)", "ωB97M-V": 0.8, "PBE0-D3(BJ)": 0.55, "r²SCAN-D4": 0.53, "B2GP-PLYP-D3(BJ)": 0.79, "CCSD(T)": 0.72}, {"member": "e⁻ + AlMe3(thf) → AlMe3⁻ + THF (X = Me)", "ωB97M-V": 1.17, "PBE0-D3(BJ)": 0.92, "r²SCAN-D4": 0.92, "B2GP-PLYP-D3(BJ)": 1.11, "CCSD(T)": 1.04}, {"member": "e⁻ + AlF3(thf) → AlF3⁻ + THF (X = F)", "ωB97M-V": 0.83, "PBE0-D3(BJ)": 0.57, "r²SCAN-D4": 0.63, "B2GP-PLYP-D3(BJ)": 0.78, "CCSD(T)": 0.76}, {"member": "e⁻ + AlCl3(thf) → AlCl3⁻ + THF (X = Cl)", "ωB97M-V": 0.37, "PBE0-D3(BJ)": 0.1, "r²SCAN-D4": 0.12, "B2GP-PLYP-D3(BJ)": 0.32, "CCSD(T)": 0.3}, {"member": "e⁻ + AlBr3(thf) → AlBr3⁻ + THF (X = Br)", "ωB97M-V": 0.14, "PBE0-D3(BJ)": -0.11, "r²SCAN-D4": -0.12, "B2GP-PLYP-D3(BJ)": 0.11, "CCSD(T)": 0.07}], "agreement": {"margin": 0.05, "all methods": {"on_each_member's_sign": {"agree": 4, "disagree": 1}, "on_each_pair's_order": {"agree": 9, "disagree": 0, "too_close_to_tell": 1}}, "PBE0-D3(BJ) against ωB97M-V": {"on_each_member's_sign": {"agree": 4, "disagree": 1}, "on_each_pair's_order": {"agree": 9, "disagree": 0, "too_close_to_tell": 1}, "mean_difference": -0.256, "mean_absolute_difference_as_percent_of_the_mean_size": 38.7, "mean_absolute_difference_in_changes_between_members_as_percent_of_their_mean_size": 2.0}, "r²SCAN-D4 against ωB97M-V": {"on_each_member's_sign": {"agree": 4, "disagree": 1}, "on_each_pair's_order": {"agree": 9, "disagree": 0, "too_close_to_tell": 1}, "mean_difference": -0.246, "mean_absolute_difference_as_percent_of_the_mean_size": 37.2, "mean_absolute_difference_in_changes_between_members_as_percent_of_their_mean_size": 6.0}, "B2GP-PLYP-D3(BJ) against ωB97M-V": {"on_each_member's_sign": {"agree": 5, "disagree": 0}, "on_each_pair's_order": {"agree": 9, "disagree": 0, "too_close_to_tell": 1}, "mean_difference": -0.04, "mean_absolute_difference_as_percent_of_the_mean_size": 6.0, "mean_absolute_difference_in_changes_between_members_as_percent_of_their_mean_size": 4.8}, "CCSD(T) against ωB97M-V": {"on_each_member's_sign": {"agree": 5, "disagree": 0}, "on_each_pair's_order": {"agree": 9, "disagree": 0, "too_close_to_tell": 1}, "mean_difference": -0.084, "mean_absolute_difference_as_percent_of_the_mean_size": 12.7, "mean_absolute_difference_in_changes_between_members_as_percent_of_their_mean_size": 5.2}}}]}